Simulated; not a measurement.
{"formula": "TaSe2", "space_group": "P6_3mc", "property": "phonon-limited electrical resistivity", "method": {"name": "An attempt at harmonic phonons and their coupling to each spin's electrons by linear response in PBEsol, without spin–orbit coupling", "program": "dft", "known_error": "It leaves out magnons and disorder of the spins, and in our tests it gave 0.24 to 0.79 times the measured resistivities of seven magnets that are ordered at 300 K, and Fe's current a polarisation of 21%, against 77% measured in a film (arXiv:2412.20531)."}, "notes": ["It's in PBEsol since the DFT code's linear response in r²SCAN doesn't take magnets.", "The remaining notes are on the crystal's structure and ground state.", "The magnetic orders were compared without spin–orbit coupling, which is strong on Ta, and can change which is lowest."], "caution": "The crystal's structure or ground state is in some doubt; see the notes after the results.", "values": {"resistivity_300K_microohm_cm": null}, "structure": {"cell": {"a": 3.455, "c": 25.884}, "sites": [["Ta", "2b", "1/3", "2/3", 0], ["Ta", "2b", "1/3", "2/3", 0.2492], ["Se", "2a", 0, 0, 0.0642], ["Se", "2a", 0, 0, 0.4356], ["Se", "2b", "1/3", "2/3", 0.685], ["Se", "2b", "1/3", "2/3", 0.8136]], "relaxed_in": "r²SCAN+rVV10", "starting_structure": "a calculated one from the Materials Project"}, "ground_state": {"method": "r²SCAN+rVV10", "program": "dft", "energy_above_hull_meV_per_atom": 0, "magnetic_order": "ferromagnetic", "kind_of_order_is_decided_in_this_method": false}, "notes_on_the_results": {"notes": ["No value is given. PBEsol loses its moments, so the response would be of another state than the ground state's. Either state may be the real one.", "The remaining notes are on the crystal's structure and ground state.", "The magnetic order is undecided, since the lowest states are too close to rank with confidence. DFT often gives a metal weak moments that the real one lacks, so this one's may not be real.", "Spin–orbit coupling takes the ground state's density of states at the Fermi level from 0.45 to 0.61 per eV per atom. So large a change may come from a sharp peak, and is then unreliable.", "Spin–orbit coupling takes the ground state's largest spin moment from 0.41 to 0.27 μB."]}, "run_times": {"this_property": ["PBEsol single point (12 atoms, 49 k-points, spin-polarised): 17 s on 4 vCPUs (AMD EPYC).", "PBEsol relaxation, 3 runs (12 atoms): from 18 s (450 k-points, 4 steps) to 63 s (242 k-points, spin-polarised, 8 steps) on 16 vCPUs (AMD EPYC), summing to 1.8 min.", "Together these used 29 vCPU-minutes."]}}